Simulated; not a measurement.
{"formula": "Sr3Cu2Fe2O5S2", "space_group": "I4/mmm", "property": "surface energy and band edges", "of": {"face": "(1 0 1)", "terminations": ["S, with Cu at 0.20 Å beneath it as cut", "FeO, with O at 0.29 Å beneath it as cut"]}, "method": {"name": "r²SCAN on a slab, with HSE06 for the band edges that are marked so", "program": "dft", "known_error": "Magnets with a gap are untested, and on ten faces of other crystals ionisation energies were on average 0.8 eV too low in r²SCAN and 0.4 eV off in HSE06, and up to 1.7 and 1.1 too low."}, "notes": ["The slab was started in the crystal's magnetic order, and no other was tried at the face.", "The band edges are the crystal's own, and leave out the face's states in the gap, which either side may hold.", "The moments are sizes, for each element's outermost atoms, however deep those lie. Each is within a sphere whose radius is about 0.4 of its atom's shortest bond, so a change in that bond at the face changes the value by that alone.", "The cut breaks 11.5 Sr–O (2.52 to 2.90 Å), 7.7 Sr–S (3.13 Å), 3.8 Cu–S (2.40 Å) and 3.8 Fe–O (1.97 Å) bonds per nm², besides 3.8 Cu–Cu (2.76 Å) contacts, for the two new faces together.", "The slab's two sides differ, so its energy and stress are their means, and any pair of numbers is in the order of the terminations.", "The slab's atoms weren't shaken in DFT, so any distortion that orders the orbitals at the face may have been missed. In our tests with a U on six faces whose ions have a choice of orbitals, shaking lowered two surface energies, by 12 and 23%.", "The slab is bare and stoichiometric. A learned potential (PET-OMat) chose its cut and starting positions, from which r²SCAN relaxed it, with its middle held. A reconstruction may have been missed.", "The remaining notes are on the crystal's structure and ground state.", "r²SCAN can choose the wrong magnetic order, or give one to a crystal that really has none."], "caution": "The crystal's structure or ground state is in some doubt; see the notes after the results.", "structure": {"cell": {"a": 3.901, "c": 26.477}, "sites": [["Sr", "2a", 0, 0, 0], ["Sr", "4e", 0, 0, 0.1414], ["Cu", "4d", 0, 0.5, 0.25], ["Fe", "4e", 0, 0, 0.4291], ["O", "2b", 0, 0, 0.5], ["O", "8g", 0, 0.5, 0.0811], ["S", "4e", 0, 0, 0.3028]], "relaxed_in": "r²SCAN", "starting_structure": "a calculated one from the Materials Project", "slab": {"atoms": 140, "thickness_A": 19.3, "surface_cell": {"a": 7.8, "b": 13.52, "gamma": 98.3}}}, "values": {"mean_surface_energy_J_per_m2": 0.95, "ionisation_energy_eV": [3.44, 4.65], "electron_affinity_eV": [2.57, 3.78], "ionisation_energy_hse06_eV": [4.09, 5.09], "electron_affinity_hse06_eV": [1.76, 2.77], "filled_surface_states_above_valence_top_eV": 0.34, "empty_surface_states_below_conduction_bottom_eV": 0.17, "mean_tensile_surface_stress_averaged_over_directions_N_per_m": 1.4, "outer_atoms_move_out_from_slab_middle_A": [{"S": 0.02}, {"Fe": -0.14, "O": 0.05}], "moment_within_spheres_of_topmost_atoms_μB": [{"Fe": 3.6}, {"Fe": 3.49}], "their_moment_within_spheres_in_the_crystal_μB": [{"Fe": 3.58}, {"Fe": 3.58}]}, "ground_state": {"method": "r²SCAN", "program": "dft", "energy_above_hull_meV_per_atom": 0, "magnetic_order": "antiferromagnetic"}, "notes_on_the_results": {"notes": ["Another cut of this face gives 1.0 J/m².", "The remaining notes are on the crystal's structure and ground state.", "Without a U, the gap in r²SCAN of a compound with moments on an open d shell can be several times too narrow."]}, "run_times": {"this_property": ["The learned potential PET-OMat, first guess at the structure, which DFT may not use (28 atoms): 9 s on 4 vCPUs (Intel Xeon).", "The learned potential PET-OMat, screening and relaxations of candidate slabs, 4 runs: from 86 s (at most 96 atoms, 1 face) to 3.9 min (at most 197 atoms, 6 faces) on 16 vCPUs (AMD EPYC), summing to 10 min.", "r²SCAN single point, 17 runs (spin-polarised): from 35 s (28 atoms, 108 k-points) to 31 min (168 atoms, 8 k-points, cell with vacuum) on 16 vCPUs (AMD EPYC), summing to 1.9 h.", "r²SCAN single point (168 atoms, 28 k-points, spin-polarised, cell with vacuum): 38 min on 32 vCPUs (Intel Xeon).", "r²SCAN single point (28 atoms, 9 k-points, spin-polarised, cell with vacuum): 48 s on 4 vCPUs (AMD EPYC).", "r²SCAN relaxation in a fixed cell, 8 runs (spin-polarised, cell with vacuum): from 40 s (28 atoms, 16 k-points, 5 steps) to 11 min (140 atoms, 6 k-points, 10 steps) on 16 vCPUs (AMD EPYC), summing to 46 min.", "r²SCAN relaxation in a fixed cell (168 atoms, 15 k-points, spin-polarised, cell with vacuum, 5 steps): 7.9 min on 32 vCPUs (AMD EPYC).", "HSE06 single point with band energies (28 atoms, 20 k-points, bands at 3 k-points, spin-polarised): 1.7 min on 16 vCPUs (AMD EPYC).", "r²SCAN single point with band energies (28 atoms, 20 k-points, bands at 1 k-point, spin-polarised): 39 s on 4 vCPUs (AMD EPYC).", "r²SCAN single point with band energies, 4 runs (spin-polarised): from 22 s (28 atoms, 60 k-points, bands at 1 k-point) to 21 min (140 atoms, 12 k-points, bands at 17 k-points, cell with vacuum) on 16 vCPUs (AMD EPYC), summing to 35 min.", "HSE06 single point, 2 runs (6 k-points, spin-polarised, cell with vacuum): 11 min (84 atoms) and 34 min (112 atoms) on 32 vCPUs (Intel Xeon).", "HSE06 single point, 2 runs (spin-polarised, cell with vacuum): 86 s (28 atoms, 9 k-points) and 20 min (84 atoms, 6 k-points) on 16 vCPUs (AMD EPYC).", "Together these used 109 vCPU-hours.", "These runs were for 5 cuts of its faces together."]}}